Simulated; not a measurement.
{"series": "Core levels after adsorption of compounds of Zr on bare GaAs(110)", "what_changes": "the ligands", "about": "These values are gathered from the members' own records, and the series may have further members that aren't given here. A pair of members is compared in the methods that have both. The methods disagree on it if two put it in opposite orders, each by more than any stated margin, and it's otherwise too close to tell if one is within that margin. Signs are counted likewise. A percentage is null where the mean size is within the margin. Agreement between methods doesn't show that they're right.", "quantities": [{"quantity": "Zr 3d5/2 binding energy from the clean face's vacuum level, in eV", "methods_and_checks": ["Plane-wave PAW DFT in VASP 6.6.1, as the difference of total energies with and without a core hole, corrected on a surface for the hole's periodic images. Each functional takes the same structure, which r²SCAN+rVV10 in our DFT code relaxed, mostly from a learned potential's proposal. Each element's binding energies are tied to one measured line, so the functionals' agreement on their size shows little, and it's their changes between members that test them. The runs have a frozen core, and on our test molecules r²SCAN's 2p shifts of Al, Si, P and S were on average 6 to 7% larger than all-electron PySCF's, by up to 0.6 eV, and some metals' were off by as large a share or more. A small shift whose initial- and final-state parts nearly cancel can be off by a larger one. A member with unlike atoms of an element gives the sort that its note names. Unless the quantity names an element, that atom can be of another element from one member to the next, as the one that binds comes first. Outside metals each face has its own zero, its vacuum level, so a change of binding energy between faces includes that of their potentials, and spectra wouldn't show it as it stands. Members can differ in their site and coverage, and their own records have the known errors."], "members": [{"member": "ZrCl4", "note": "3d5/2 of Zr in ZrCl4, bonded to 4 Cl, and to 2 As and Ga of the surface; its own record has a doubt; its sort is unchecked against measurements. Its energy was slow to settle, probably as electrons drifted into a level that the hole pulls down, so every functional's value may include some or all of that transfer.", "r²SCAN": 187.07, "HSE06": 187.07, "PBEsol": 186.61}, {"member": "Zr(NMe2)4", "note": "3d5/2 of Zr in Zr(NMe2)4, bonded to 4 N, and to As of the surface; its own record has a doubt; its sort is unchecked against measurements. Its energy was slow to settle, probably as electrons drifted into a level that the hole pulls down, so every functional's value may include some or all of that transfer.", "HSE06": 185.89, "PBEsol": 185.54}, {"member": "ZrCp(NMe2)3", "note": "3d5/2 of Zr in ZrCp(NMe2)3, bonded to 3 N and 5 C, and to As of the surface; its sort is unchecked against measurements", "r²SCAN": 185.87, "HSE06": 185.77, "PBEsol": 185.57}]}, {"quantity": "shift of the named atom's line from the free molecule's, in eV", "methods_and_checks": ["Plane-wave PAW DFT in VASP 6.6.1, as the difference of total energies with and without a core hole, corrected on a surface for the hole's periodic images. Each functional takes the same structure, which r²SCAN+rVV10 in our DFT code relaxed, mostly from a learned potential's proposal. Each element's binding energies are tied to one measured line, so the functionals' agreement on their size shows little, and it's their changes between members that test them. The runs have a frozen core, and on our test molecules r²SCAN's 2p shifts of Al, Si, P and S were on average 6 to 7% larger than all-electron PySCF's, by up to 0.6 eV, and some metals' were off by as large a share or more. A small shift whose initial- and final-state parts nearly cancel can be off by a larger one. A member with unlike atoms of an element gives the sort that its note names. Unless the quantity names an element, that atom can be of another element from one member to the next, as the one that binds comes first. Outside metals each face has its own zero, its vacuum level, so a change of binding energy between faces includes that of their potentials, and spectra wouldn't show it as it stands. Members can differ in their site and coverage, and their own records have the known errors."], "members": [{"member": "ZrCl4", "note": "3d5/2 of Zr in ZrCl4, bonded to 4 Cl, and to 2 As and Ga of the surface; counted from free ZrCl4's Zr bonded to 4 Cl; its own record has a doubt; its sort is unchecked against measurements. Its energy was slow to settle, probably as electrons drifted into a level that the hole pulls down, so every functional's value may include some or all of that transfer.", "r²SCAN": -2.28, "HSE06": -2.28, "PBEsol": -2.34}, {"member": "Zr(NMe2)4", "note": "3d5/2 of Zr in Zr(NMe2)4, bonded to 4 N, and to As of the surface; counted from free Zr(NMe2)4's Zr bonded to 4 N; its own record has a doubt; its sort is unchecked against measurements. Its energy was slow to settle, probably as electrons drifted into a level that the hole pulls down, so every functional's value may include some or all of that transfer.", "HSE06": 0.67, "PBEsol": 0.61}, {"member": "ZrCp(NMe2)3", "note": "3d5/2 of Zr in ZrCp(NMe2)3, bonded to 3 N and 5 C, and to As of the surface; counted from free ZrCp(NMe2)3's Zr bonded to 3 N and 5 C; its sort is unchecked against measurements", "r²SCAN": 0.41, "HSE06": 0.37, "PBEsol": 0.38}]}, {"quantity": "shift from the substrate's own line, of a surface atom that the species has changed, in eV", "methods_and_checks": ["Plane-wave PAW DFT in VASP 6.6.1, as the difference of total energies with and without a core hole, corrected on a surface for the hole's periodic images. Each functional takes the same structure, which r²SCAN+rVV10 in our DFT code relaxed, mostly from a learned potential's proposal. Each element's binding energies are tied to one measured line, so the functionals' agreement on their size shows little, and it's their changes between members that test them. The runs have a frozen core, and on our test molecules r²SCAN's 2p shifts of Al, Si, P and S were on average 6 to 7% larger than all-electron PySCF's, by up to 0.6 eV, and some metals' were off by as large a share or more. A small shift whose initial- and final-state parts nearly cancel can be off by a larger one. A member with unlike atoms of an element gives the sort that its note names. Unless the quantity names an element, that atom can be of another element from one member to the next, as the one that binds comes first. Outside metals each face has its own zero, its vacuum level, so a change of binding energy between faces includes that of their potentials, and spectra wouldn't show it as it stands. Members can differ in their site and coverage, and their own records have the known errors."], "members": [{"member": "ZrCl4", "note": "2p3/2 of surface Ga bonded to 3 As, and to Cl and Zr of the species; its sort is unchecked against measurements", "r²SCAN": 0.29, "HSE06": 0.29, "PBEsol": 0.24}, {"member": "Zr(NMe2)4", "note": "2p3/2 of surface Ga bonded to 3 As, and to N of the species; its sort is unchecked against measurements", "r²SCAN": -0.01, "HSE06": 0.0, "PBEsol": -0.03}, {"member": "ZrCp(NMe2)3", "note": "2p3/2 of surface Ga bonded to 3 As, and to N of the species; its sort is unchecked against measurements", "r²SCAN": -0.21, "HSE06": -0.18, "PBEsol": -0.2}], "agreement": {"margin": 0.1, "all methods": {"on_each_member's_sign": {"agree": 2, "disagree": 0, "too_close_to_tell": 1}, "on_each_pair's_order": {"agree": 3, "disagree": 0}}, "HSE06 against r²SCAN": {"on_each_member's_sign": {"agree": 2, "disagree": 0, "too_close_to_tell": 1}, "on_each_pair's_order": {"agree": 3, "disagree": 0}, "mean_difference": 0.0133, "mean_absolute_difference_as_percent_of_the_mean_size": 7.8, "mean_absolute_difference_in_changes_between_members_as_percent_of_their_mean_size": 6.0}, "PBEsol against r²SCAN": {"on_each_member's_sign": {"agree": 2, "disagree": 0, "too_close_to_tell": 1}, "on_each_pair's_order": {"agree": 3, "disagree": 0}, "mean_difference": -0.02, "mean_absolute_difference_as_percent_of_the_mean_size": 15.7, "mean_absolute_difference_in_changes_between_members_as_percent_of_their_mean_size": 12.0}}}, {"quantity": "N 1s binding energy from the clean face's vacuum level, in eV", "methods_and_checks": ["Plane-wave PAW DFT in VASP 6.6.1, as the difference of total energies with and without a core hole, corrected on a surface for the hole's periodic images. Each functional takes the same structure, which r²SCAN+rVV10 in our DFT code relaxed, mostly from a learned potential's proposal. Each element's binding energies are tied to one measured line, so the functionals' agreement on their size shows little, and it's their changes between members that test them. The runs have a frozen core, and on our test molecules r²SCAN's 2p shifts of Al, Si, P and S were on average 6 to 7% larger than all-electron PySCF's, by up to 0.6 eV, and some metals' were off by as large a share or more. A small shift whose initial- and final-state parts nearly cancel can be off by a larger one. A member with unlike atoms of an element gives the sort that its note names. Unless the quantity names an element, that atom can be of another element from one member to the next, as the one that binds comes first. Outside metals each face has its own zero, its vacuum level, so a change of binding energy between faces includes that of their potentials, and spectra wouldn't show it as it stands. Members can differ in their site and coverage, and their own records have the known errors."], "members": [{"member": "Zr(NMe2)4", "note": "1s of N in Zr(NMe2)4, bonded to 2 C and Zr, and to Ga of the surface; its sort is unchecked against measurements", "r²SCAN": 403.67, "HSE06": 403.72, "PBEsol": 403.78}, {"member": "ZrCp(NMe2)3", "note": "1s of N in ZrCp(NMe2)3, bonded to 2 C and Zr, and to Ga of the surface; its sort is unchecked against measurements", "r²SCAN": 403.23, "HSE06": 403.26, "PBEsol": 403.39}], "agreement": {"margin": 0.1, "all methods": {"on_each_member's_sign": {"agree": 2, "disagree": 0}, "on_each_pair's_order": {"agree": 1, "disagree": 0}}, "HSE06 against r²SCAN": {"on_each_member's_sign": {"agree": 2, "disagree": 0}, "on_each_pair's_order": {"agree": 1, "disagree": 0}, "mean_difference": 0.04, "mean_absolute_difference_as_percent_of_the_mean_size": 0.0, "mean_absolute_difference_in_changes_between_members_as_percent_of_their_mean_size": 4.5}, "PBEsol against r²SCAN": {"on_each_member's_sign": {"agree": 2, "disagree": 0}, "on_each_pair's_order": {"agree": 1, "disagree": 0}, "mean_difference": 0.135, "mean_absolute_difference_as_percent_of_the_mean_size": 0.0, "mean_absolute_difference_in_changes_between_members_as_percent_of_their_mean_size": 11.4}}}, {"quantity": "C 1s binding energy from the clean face's vacuum level, in eV", "methods_and_checks": ["Plane-wave PAW DFT in VASP 6.6.1, as the difference of total energies with and without a core hole, corrected on a surface for the hole's periodic images. Each functional takes the same structure, which r²SCAN+rVV10 in our DFT code relaxed, mostly from a learned potential's proposal. Each element's binding energies are tied to one measured line, so the functionals' agreement on their size shows little, and it's their changes between members that test them. The runs have a frozen core, and on our test molecules r²SCAN's 2p shifts of Al, Si, P and S were on average 6 to 7% larger than all-electron PySCF's, by up to 0.6 eV, and some metals' were off by as large a share or more. A small shift whose initial- and final-state parts nearly cancel can be off by a larger one. A member with unlike atoms of an element gives the sort that its note names. Unless the quantity names an element, that atom can be of another element from one member to the next, as the one that binds comes first. Outside metals each face has its own zero, its vacuum level, so a change of binding energy between faces includes that of their potentials, and spectra wouldn't show it as it stands. Members can differ in their site and coverage, and their own records have the known errors."], "members": [{"member": "Zr(NMe2)4", "note": "1s of C in Zr(NMe2)4, bonded to 3 H and N; its sort is unchecked against measurements", "r²SCAN": 291.08, "HSE06": 291.06, "PBEsol": 291.01}, {"member": "ZrCp(NMe2)3", "note": "1s of C in ZrCp(NMe2)3, bonded to 3 H and N; its sort is unchecked against measurements", "r²SCAN": 290.62, "HSE06": 290.59, "PBEsol": 290.58}], "agreement": {"margin": 0.1, "all methods": {"on_each_member's_sign": {"agree": 2, "disagree": 0}, "on_each_pair's_order": {"agree": 1, "disagree": 0}}, "HSE06 against r²SCAN": {"on_each_member's_sign": {"agree": 2, "disagree": 0}, "on_each_pair's_order": {"agree": 1, "disagree": 0}, "mean_difference": -0.025, "mean_absolute_difference_as_percent_of_the_mean_size": 0.0, "mean_absolute_difference_in_changes_between_members_as_percent_of_their_mean_size": 2.2}, "PBEsol against r²SCAN": {"on_each_member's_sign": {"agree": 2, "disagree": 0}, "on_each_pair's_order": {"agree": 1, "disagree": 0}, "mean_difference": -0.055, "mean_absolute_difference_as_percent_of_the_mean_size": 0.0, "mean_absolute_difference_in_changes_between_members_as_percent_of_their_mean_size": 6.5}}}]}